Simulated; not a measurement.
{"subject": "Diffusion of As along the coincidence interface of Cu(111) with bcc Ta(110)", "series": ["Solutes and the host's own atoms diffusing along the coincidence interface of Cu(111) with bcc Ta(110), in which the moving element changes", "Diffusion of As along interfaces of Cu (fcc), in which the liner or cap changes"], "method": "Plane-wave PAW r²SCAN, at a cutoff of 450 eV, with no spin–orbit coupling, zero-point energy, tunnelling or entropy. The periodic cell has 138 sites and one defect, 8.8 Å from its images. Its size is fixed, as are the atoms at its second interface, 14.7 Å away through the Cu and 9.3 Å on the other side. The perfect crystal's cell has 108 sites, and meshes that are about as dense. A learned potential proposed the defect's forms and the hops between them, some of several atoms at once, from 4.5 Å into the Cu, where heights are negative, to 1.0 Å beyond the interface. The guest wasn't tried on the sites of the Ta or inside that, where it may lie lower. An optimiser of ours then relaxed on r²SCAN's forces the forms that might be lowest, and the forms and saddles of the lowest routes, aiming at 0.03 eV/Å, on 5 k-points and with a Gaussian smearing of 0.25 eV. Those runs had no spin. It passed by those of the host's hops that the potential, corrected by the case's DFT results, put about 0.3 eV or more under their route's top. For some lesser hop it found only a path that stays under the route's top, and no saddle. Hops in which atoms pass from site to site in a ring round the cell were left out. Each relaxed hop was traced from end to end, in steps that move no atom by more than about 1 Å, so a short one may have no points but its ends and its top. No frequencies were calculated. Each energy is a single point on 31 k-points, with a search for lower electronic states, extrapolated from a smearing of 0.15 eV. There the program solves a few k-points and interpolates to the rest, and the search's trials take a coarser mesh. The other methods are such single points on r²SCAN's deciding structures, on 31 k-points, scaled to their own volume of Cu: PBEsol (360 eV, lengths × 0.9964) and RPBE (360 eV, lengths × 1.0269). Lengths, charges and moments are r²SCAN's. A route is a chain of hops that carries As on without end, at least partly along the named direction, and its migration barrier is its highest point over that defect's lowest form. A guest and its vacancy or extra atom travel together, within about half the cell's width, so routes on which they part are left out. Each activation energy counts from the lowest state in its own cell, so where the interface binds the mover it can have a higher one than the crystal and still carry more. An activation energy adds the cost of forming that defect from the lowest state of As in the same cell, with the host's atoms taken from or given to the perfect crystal.", "known_errors": "In random cases without a gap, a second search, twice as hard and on another potential, changed the easiest direction's value by 0.03 eV on average (2% of the mean value), and by over 0.1 eV in 4 of 32, and the other direction's by 0.02 eV on average (1% of the mean value), and by over 0.1 eV in 3 of 32. In tests, mostly of metals' grain boundaries, a new search in a cell of about twice the area changed the easiest direction's value by 0.15 eV on average (8% of the mean value), and by over 0.1 eV in 7 of 12, and the other direction's by 0.13 eV on average (6% of the mean value), and by over 0.1 eV in 3 of 11. One ordered boundary or interface at 0 K isn't a real one, which is more disordered and has many routes.", "lab_check": "This sort missed its lab check, of activation energies along wires' interfaces. Differences between liners or caps were off by 0.39 eV, or 128% of their measured size. Real liners and caps are often amorphous, and ours are crystals.", "clean_interface": {"method": "r²SCAN", "surface_cells_of_wire_and_partner": [14, 10], "angle_between_their_shortest_lattice_vectors_deg": 10.2, "wire_strain_percent": 0, "partner_principal_strains_percent": [3.1, -2.7], "wire_thickness_A": 14.7, "partner_thickness_A": 9.2, "wire_atoms_in_a_full_layer": 14, "wire_atoms_added_at_the_interface": 0, "wires_outer_layers": [{"atoms": 14, "spacing_from_the_partners_first_layer_A": 2.31}], "pairs_across_the_interface": {"Cu-Ta": {"shortest_A": 2.53, "within_3.62_A": {"pairs_per_nm2": 58.1, "mean_A": 2.99}}}, "work_of_separation_J_m2": 3.49, "work_of_parting_one_layer_within_the_wire_J_m2": 3.08, "found_by": "learned potentials' searches over translations and the number of the wire's atoms, with the lowest forms relaxed in r²SCAN. The orientation and termination were chosen, and the interface was kept sharp."}, "doubts": ["Some of these results are doubtful; see the notes after them."], "in_the_perfect_crystal": [{"defect": "As on a site", "searched": {"PET-MAD": {"starts": 5, "forms": 1}, "r²SCAN": {"forms": 1}}, "forms": [{"form": "A", "As": {"neighbours_A": {"Cu": [2.56, 2.57, 2.57, 2.57, 2.57, 2.57, 2.57, 2.57, 2.57, 2.57, 2.57, 2.57]}, "next_atom_beyond_those_A": 3.6, "Voronoi_volume_A3": 12.0, "from_the_nearest_Cu_site_A": 0.0, "Bader_charge_e": -0.37}, "over_the_lowest_form_eV": {"r²SCAN": 0.0}}], "lowest_form_over_the_lowest_state_of_As_here_eV": {"r²SCAN": 0.0, "PBEsol": 0.0, "RPBE": 0.0}}, {"defect": "As in place of Cu, with one Cu vacancy", "searched": {"PET-MAD": {"starts": 20, "forms": 5, "paths": 10}, "r²SCAN": {"forms": 1, "paths": 2, "further_tops_looked_at": 1}}, "forms": [{"form": "A", "As": {"neighbours_A": {"Cu": [2.51, 2.51, 2.51, 2.51, 2.56, 2.56, 2.6, 2.6, 2.6, 2.6, 2.61]}, "next_atom_beyond_those_A": 3.53, "Voronoi_volume_A3": 12.9, "from_the_nearest_Cu_site_A": 0.09, "Bader_charge_e": -0.37}, "emptiest_Cu_site_before_it_was_emptied": {"neighbours_A": {"Cu": [2.53, 2.53, 2.53, 2.53, 2.53, 2.53, 2.53, 2.53, 2.53, 2.53, 2.53, 2.53]}, "next_atom_beyond_those_A": 3.58, "Voronoi_volume_A3": 11.4}, "nearest_atom_to_that_site_now_A": 2.44, "As_to_that_A": 2.44, "over_the_lowest_form_eV": {"r²SCAN": 0.0}}], "lowest_form_over_the_lowest_state_of_As_here_eV": {"r²SCAN": 0.84, "PBEsol": 0.96, "RPBE": 0.75}, "main_hops": [{"hop": 1, "between_forms": ["A", "A"], "atoms_that_move_A": [["As", 2.36]], "As_at_the_top": {"neighbours_A": {"Cu": [2.33, 2.33, 2.34, 2.34, 2.77, 2.77, 2.77, 2.78]}, "next_atom_beyond_those_A": 3.34, "Voronoi_volume_A3": 14.7, "Bader_charge_e": -0.25}, "top_over_its_two_ends_eV": {"r²SCAN": [0.58, 0.58]}, "top_over_the_lowest_form_eV": {"r²SCAN": 0.58}}, {"hop": 2, "between_forms": ["A", "A"], "atoms_that_move_A": [["Cu", 2.52]], "Cu_at_the_top": {"neighbours_A": {"Cu": [2.32, 2.35, 2.36, 2.69, 2.7, 2.79, 2.79], "As": [2.33]}, "next_atom_beyond_those_A": 3.29, "Voronoi_volume_A3": 14.6, "Bader_charge_e": 0.12}, "top_over_its_two_ends_eV": {"r²SCAN": [0.8, 0.8]}, "top_over_the_lowest_form_eV": {"r²SCAN": 0.8}}], "lowest_route_in_any_direction": {"hops_in_a_repeat": 4, "repeat_A": 2.53, "highest_hop": 2, "migration_barrier_eV": {"r²SCAN": 0.8, "PBEsol": 0.82, "RPBE": 0.68}}}, {"defect": "As as an interstitial, or on a site beside an interstitial Cu atom", "not_calculated": "The learned potential put this defect's forms, and any routes that it found, over 1 eV above another's."}], "at_the_interface": [{"defect": "As on a site", "searched": {"PET-MAD": {"starts": 44, "forms": 28}, "r²SCAN": {"forms": 7}}, "forms": [{"form": "A", "As": {"height_A": -0.91, "neighbours_A": {"Cu": [2.44, 2.46, 2.52, 2.59, 2.59, 2.74, 2.85, 2.87, 2.97], "Ta": [2.63, 2.81, 2.91]}, "next_atom_beyond_those_A": 3.39, "Voronoi_volume_A3": 13.6, "from_the_nearest_Cu_site_A": 0.19, "Bader_charge_e": -0.7}, "over_the_lowest_form_eV": {"r²SCAN": 0.0}}, {"form": "B", "As": {"height_A": -1.0, "neighbours_A": {"Cu": [2.41, 2.47, 2.51, 2.56, 2.6, 2.65, 2.75, 2.81, 2.82], "Ta": [2.67, 2.74, 3.05]}, "next_atom_beyond_those_A": 3.62, "Voronoi_volume_A3": 13.2, "from_the_nearest_Cu_site_A": 0.16, "Bader_charge_e": -0.66}, "over_the_lowest_form_eV": {"r²SCAN": 0.05}}, {"form": "C", "As": {"height_A": -0.91, "neighbours_A": {"Cu": [2.39, 2.48, 2.6, 2.61, 2.61, 2.74, 2.82, 2.9, 2.97], "Ta": [2.58, 2.91, 2.92]}, "next_atom_beyond_those_A": 3.34, "Voronoi_volume_A3": 13.8, "from_the_nearest_Cu_site_A": 0.27, "Bader_charge_e": -0.69}, "over_the_lowest_form_eV": {"r²SCAN": 0.1}}], "lowest_form_over_the_lowest_state_of_As_here_eV": {"r²SCAN": 0.0, "PBEsol": 0.0, "RPBE": 0.0}}, {"defect": "As in place of Cu, with one Cu vacancy", "searched": {"PET-MAD": {"starts": 292, "forms": 240, "paths": 429}, "r²SCAN": {"forms": 33, "paths": 19, "further_tops_looked_at": 13}}, "forms": [{"form": "A", "As": {"height_A": -0.9, "neighbours_A": {"Cu": [2.39, 2.47, 2.57, 2.59, 2.63, 2.7, 2.98, 3.02], "Ta": [2.59, 2.82, 3.02, 3.04]}, "next_atom_beyond_those_A": 3.46, "Voronoi_volume_A3": 14.1, "from_the_nearest_Cu_site_A": 0.22, "Bader_charge_e": -0.75}, "emptiest_Cu_site_before_it_was_emptied": {"height_A": -1.41, "neighbours_A": {"Cu": [2.41, 2.42, 2.43, 2.45, 2.46, 2.49, 2.5, 2.53, 2.62], "Ta": [2.53]}, "next_atom_beyond_those_A": 3.44, "Voronoi_volume_A3": 11.8}, "nearest_atom_to_that_site_now_A": 2.24, "As_to_that_A": 2.7, "over_the_lowest_form_eV": {"r²SCAN": 0.0}}, {"form": "B", "As": {"height_A": -1.0, "neighbours_A": {"Cu": [2.41, 2.41, 2.56, 2.59, 2.65], "Ta": [2.66, 2.77, 2.82]}, "next_atom_beyond_those_A": 3.09, "Voronoi_volume_A3": 15.0, "from_the_nearest_Cu_site_A": 0.43, "Bader_charge_e": -0.74}, "emptiest_Cu_site_before_it_was_emptied": {"height_A": -1.41, "neighbours_A": {"Cu": [2.41, 2.42, 2.43, 2.45, 2.46, 2.49, 2.5, 2.53, 2.62], "Ta": [2.53]}, "next_atom_beyond_those_A": 3.44, "Voronoi_volume_A3": 11.8}, "nearest_atom_to_that_site_now_A": 2.07, "As_to_that_A": 2.07, "over_the_lowest_form_eV": {"r²SCAN": 0.03}}, {"form": "C", "As": {"height_A": -0.91, "neighbours_A": {"Cu": [2.38, 2.51, 2.56, 2.58, 2.73, 2.8, 2.91, 3.07], "Ta": [2.58, 2.83, 3.0, 3.08]}, "next_atom_beyond_those_A": 3.59, "Voronoi_volume_A3": 14.5, "from_the_nearest_Cu_site_A": 0.39, "Bader_charge_e": -0.75}, "emptiest_Cu_site_before_it_was_emptied": {"height_A": -1.41, "neighbours_A": {"Cu": [2.41, 2.42, 2.43, 2.45, 2.46, 2.49, 2.5, 2.53, 2.62], "Ta": [2.53]}, "next_atom_beyond_those_A": 3.44, "Voronoi_volume_A3": 11.8}, "nearest_atom_to_that_site_now_A": 2.25, "As_to_that_A": 2.25, "over_the_lowest_form_eV": {"r²SCAN": 0.04}}], "main_hops": [{"hop": 1, "between_forms": ["A", "B"], "atoms_that_move_A": [["Cu", 2.56], ["As", 2.4]], "As_at_the_top": {"height_A": -1.15, "neighbours_A": {"Cu": [2.31, 2.33, 2.37, 2.43, 2.55, 2.59, 2.8], "Ta": [2.62, 2.75]}, "next_atom_beyond_those_A": 3.03, "Voronoi_volume_A3": 12.6, "Bader_charge_e": -0.61}, "top_over_its_two_ends_eV": {"r²SCAN": [1.28, 1.25]}, "top_over_the_lowest_form_eV": {"r²SCAN": 1.28}}, {"hop": 2, "between_forms": ["one that isn't listed", "one that isn't listed"], "atoms_that_move_A": [["Cu", 2.41], ["As", 0.89]], "As_at_the_top": {"height_A": -1.0, "neighbours_A": {"Cu": [2.27, 2.43, 2.5, 2.57, 2.61, 2.65, 2.75, 2.84], "Ta": [2.57, 2.8]}, "next_atom_beyond_those_A": 3.08, "Voronoi_volume_A3": 13.2, "Bader_charge_e": -0.7}, "top_over_the_lowest_form_eV": {"r²SCAN": 1.3}}], "lowest_route_along_[-101]": {"highest_hop": 2, "migration_barrier_eV": {"r²SCAN": 1.3, "PBEsol": 1.27, "RPBE": 1.02}}, "lowest_route_along_[1-21]": {"highest_hop": 2, "migration_barrier_eV": {"r²SCAN": 1.3, "PBEsol": 1.27, "RPBE": 1.02}}}, {"defect": "As as an interstitial, or on a site beside an interstitial Cu atom", "not_calculated": "The learned potential put this defect's forms, and any routes that it found, over 1 eV above another's."}], "result": {"in the perfect crystal": {"carried_in_r²SCAN_by": "As in place of Cu, with one Cu vacancy", "activation_energy_eV": {"r²SCAN": 1.64, "PBEsol": 1.78, "RPBE": 1.43}}, "along [-101]": {"carried_in_r²SCAN_by": "As in place of Cu, with one Cu vacancy", "activation_energy_eV": {"r²SCAN": 1.47, "PBEsol": 1.56, "RPBE": 1.31}}, "along [1-21]": {"carried_in_r²SCAN_by": "As in place of Cu, with one Cu vacancy", "activation_energy_eV": {"r²SCAN": 1.47, "PBEsol": 1.56, "RPBE": 1.31}}, "segregation_energy_eV_negative_if_bound": {"r²SCAN": -0.64, "PBEsol": -0.55, "RPBE": -0.6}, "easiest_top_over_the_lowest_state_in_the_perfect_crystal_eV": {"r²SCAN": 0.83, "PBEsol": 1.01, "RPBE": 0.71}, "easiest_direction_less_the_perfect_crystal_eV": {"r²SCAN": -0.17, "PBEsol": -0.21, "RPBE": -0.11}, "agreement": "The methods agree on the sign. In r²SCAN, PBEsol and RPBE the activation energy is lower along the interface. They span 0.10 eV, or 48% of the largest.", "with_the_segregation_energy_counted": {"about": "That difference plus the segregation energy is the change in the activation energy of the flux of As, while it's dilute and in equilibrium with the perfect crystal. A strongly bound one soon fills its sites, and then gains less.", "easiest_direction_less_the_perfect_crystal_eV": {"r²SCAN": -0.81, "PBEsol": -0.76, "RPBE": -0.72}, "agreement": "The methods agree on the sign. In r²SCAN, PBEsol and RPBE that flux has a lower activation energy along the interface. They span 0.09 eV, or 11% of the largest."}, "log10_rates": {"about": "The common logarithm of (kT/h) exp(−E/kT), per second, with that activation energy as E. The prefactor is assumed, and entropies and correlation are left out, so it may be off by a few powers of ten.", "at_100_C": {"easiest direction": {"r²SCAN": -7.0, "PBEsol": -8.2, "RPBE": -4.8, "spread": 3.4}, "perfect crystal": {"r²SCAN": -9.3, "PBEsol": -11.2, "RPBE": -6.4, "spread": 4.8}}, "at_400_C": {"easiest direction": {"r²SCAN": 2.1, "PBEsol": 1.5, "RPBE": 3.3, "spread": 1.8}, "perfect crystal": {"r²SCAN": 0.9, "PBEsol": -0.2, "RPBE": 2.4, "spread": 2.6}}}}, "structures": {"of": "As in place of Cu, with one Cu vacancy, at the interface, relaxed in r²SCAN", "cell_A": [[7.5846, 4.379, 0.0], [-2.5282, 8.7579, 0.0], [0.9129, 1.7468, 23.9855]], "interface_at_z_A": 11.99, "symbols": "Ta Ta Ta Ta Ta Ta Ta Ta Ta Ta Cu Cu Cu Cu Cu Cu Cu Cu Cu Cu Cu Cu Cu Cu Ta Ta Ta Ta Ta Ta Ta Ta Ta Ta Ta Ta Ta Ta Ta Ta Ta Ta Ta Ta Ta Ta Ta Ta Ta Ta Ta Ta Ta Ta Cu Cu Cu Cu Cu Cu Cu Cu Cu Cu Cu Cu Cu Cu Cu Cu Cu Cu Cu Cu Cu Cu Cu Cu Cu Cu Cu Cu Cu Cu Cu Cu Cu Cu Cu Cu Cu Cu Cu Cu Cu Cu Cu Cu Cu Cu Cu Cu Cu Cu Cu Cu Cu Cu Cu Cu Cu Cu Cu Cu Cu Cu Cu Cu Cu Cu Cu Cu Cu Cu Cu Cu Cu Cu Cu Cu Cu Cu Cu Cu Cu Cu As", "lowest_form_A": [[3.62, 4.77, 20.0], [0.04, 10.9, 20.0], [2.33, 9.19, 20.1], [1.36, 6.51, 20.11], [0.34, 3.87, 20.05], [6.9, 5.65, 20.02], [3.34, 11.82, 20.03], [-0.98, 8.27, 20.04], [5.62, 10.02, 20.08], [4.63, 7.39, 20.05], [4.9, 8.84, 22.41], [6.29, 11.15, 22.4], [5.03, 13.2, 22.3], [6.22, 6.82, 22.32], [1.11, 6.77, 22.62], [0.08, 9.01, 22.3], [1.11, 2.26, 22.24], [7.39, 9.02, 22.46], [2.48, 8.84, 22.6], [1.38, 11.19, 22.22], [2.27, 4.45, 22.22], [3.82, 10.99, 22.42], [5.09, 4.63, 22.24], [3.55, 6.62, 22.31], [6.23, 7.88, 13.16], [5.22, 5.28, 13.09], [4.97, 12.25, 13.1], [4.0, 9.63, 13.17], [2.94, 6.97, 13.18], [1.89, 4.36, 13.16], [0.93, 1.74, 13.08], [1.64, 11.4, 12.89], [0.67, 8.7, 13.17], [-0.35, 6.1, 13.16], [0.3, 3.91, 15.45], [6.88, 5.67, 15.39], [-0.97, 8.29, 15.43], [5.6, 10.05, 15.47], [4.59, 7.41, 15.46], [3.59, 4.78, 15.39], [0.07, 10.92, 15.35], [3.31, 11.81, 15.36], [2.33, 9.18, 15.45], [1.32, 6.55, 15.47], [1.96, 4.34, 17.73], [0.95, 1.71, 17.71], [0.69, 8.72, 17.76], [-0.32, 6.09, 17.79], [6.25, 7.84, 17.76], [5.24, 5.22, 17.71], [1.7, 11.35, 17.7], [4.99, 12.23, 17.73], [3.97, 9.61, 17.78], [2.96, 6.98, 17.79], [5.34, 6.41, 0.51], [-1.0, 4.23, 0.6], [5.38, 10.83, 0.46], [6.62, 4.23, 0.4], [1.55, 4.2, 0.51], [0.28, 6.45, 0.61], [-0.94, 8.66, 0.38], [0.28, 2.03, 0.42], [2.83, 6.38, 0.56], [1.56, 8.64, 0.52], [2.84, 2.08, 0.35], [4.11, 8.59, 0.52], [2.83, 10.8, 0.42], [4.09, 4.24, 0.41], [6.65, 5.68, 2.52], [0.32, 3.48, 2.57], [-0.97, 5.68, 2.62], [5.39, 12.27, 2.5], [2.86, 3.5, 2.52], [1.57, 5.68, 2.6], [0.31, 7.9, 2.58], [1.61, 1.33, 2.48], [4.11, 5.67, 2.57], [2.83, 7.87, 2.58], [1.59, 10.09, 2.53], [5.35, 7.86, 2.6], [4.11, 10.07, 2.53], [5.39, 3.5, 2.5], [1.58, 7.14, 4.66], [2.86, 9.32, 4.62], [4.15, 2.77, 4.6], [2.86, 4.95, 4.64], [5.37, 9.31, 4.65], [4.14, 11.51, 4.58], [5.41, 4.95, 4.59], [4.1, 7.13, 4.65], [-0.93, 7.14, 4.64], [0.36, 0.58, 4.56], [6.65, 7.13, 4.61], [0.35, 9.34, 4.62], [1.62, 2.76, 4.61], [0.33, 4.94, 4.66], [2.86, 6.41, 6.74], [4.13, 8.56, 6.74], [2.89, 10.75, 6.66], [4.15, 4.23, 6.66], [6.67, 8.58, 6.71], [5.41, 10.76, 6.69], [6.69, 4.2, 6.61], [5.4, 6.4, 6.66], [0.35, 6.39, 6.73], [-0.91, 8.58, 6.68], [0.36, 2.03, 6.63], [1.61, 8.59, 6.74], [2.9, 2.03, 6.7], [1.63, 4.21, 6.7], [4.17, 5.7, 8.76], [5.46, 7.85, 8.79], [4.18, 10.0, 8.76], [2.9, 12.2, 8.64], [0.41, 3.46, 8.74], [-0.88, 5.65, 8.81], [5.37, 12.19, 8.73], [6.69, 5.65, 8.64], [1.64, 5.64, 8.84], [0.33, 7.84, 8.77], [1.6, 1.3, 8.7], [2.88, 7.83, 8.89], [2.96, 3.5, 8.78], [5.46, 4.76, 10.62], [6.79, 6.98, 10.78], [5.54, 9.36, 10.93], [3.89, 11.32, 10.86], [1.82, 2.83, 10.83], [0.39, 4.78, 10.9], [-1.03, 7.18, 10.85], [5.35, 13.63, 10.76], [3.09, 5.0, 10.93], [1.42, 6.94, 10.99], [0.17, 9.4, 10.75], [4.36, 7.16, 10.97], [1.64, 10.06, 8.79], [2.53, 9.15, 11.1]], "top_of_the_easiest_route_A": [[3.62, 4.77, 20.0], [0.04, 10.9, 20.0], [2.33, 9.19, 20.1], [1.36, 6.51, 20.11], [0.34, 3.87, 20.05], [6.9, 5.65, 20.02], [3.34, 11.82, 20.03], [-0.98, 8.27, 20.04], [5.62, 10.02, 20.08], [4.63, 7.39, 20.05], [4.9, 8.84, 22.41], [6.29, 11.15, 22.4], [5.03, 13.2, 22.3], [6.22, 6.82, 22.32], [1.11, 6.77, 22.62], [0.08, 9.01, 22.3], [1.11, 2.26, 22.24], [7.39, 9.02, 22.46], [2.48, 8.84, 22.6], [1.38, 11.19, 22.22], [2.27, 4.45, 22.22], [3.82, 10.99, 22.42], [5.09, 4.63, 22.24], [3.55, 6.62, 22.31], [6.26, 7.77, 13.11], [5.32, 5.11, 13.04], [5.06, 12.1, 13.21], [4.03, 9.46, 13.21], [2.99, 6.84, 13.16], [2.01, 4.24, 13.06], [0.99, 1.64, 13.06], [1.8, 11.21, 13.12], [0.74, 8.55, 13.23], [-0.28, 5.96, 13.13], [0.36, 3.83, 15.4], [6.93, 5.59, 15.38], [-0.92, 8.19, 15.47], [5.66, 9.94, 15.47], [4.65, 7.31, 15.44], [3.64, 4.68, 15.37], [0.09, 10.82, 15.39], [3.38, 11.71, 15.44], [2.38, 9.06, 15.49], [1.36, 6.43, 15.45], [1.98, 4.3, 17.72], [0.97, 1.68, 17.71], [0.71, 8.67, 17.78], [-0.29, 6.04, 17.8], [6.27, 7.8, 17.75], [5.26, 5.18, 17.71], [1.71, 11.31, 17.73], [5.01, 12.19, 17.75], [3.99, 9.56, 17.8], [2.98, 6.93, 17.78], [5.3, 6.47, 0.51], [-1.04, 4.3, 0.59], [5.34, 10.9, 0.46], [6.58, 4.29, 0.4], [1.52, 4.27, 0.51], [0.23, 6.52, 0.59], [-0.99, 8.72, 0.38], [0.24, 2.1, 0.42], [2.8, 6.44, 0.56], [1.52, 8.7, 0.5], [2.8, 2.14, 0.34], [4.07, 8.66, 0.52], [2.79, 10.87, 0.42], [4.05, 4.3, 0.4], [6.59, 5.8, 2.52], [0.25, 3.61, 2.56], [-1.05, 5.81, 2.59], [5.31, 12.39, 2.51], [2.8, 3.61, 2.51], [1.5, 5.8, 2.58], [0.22, 8.02, 2.57], [1.53, 1.44, 2.49], [4.05, 5.79, 2.56], [2.76, 7.99, 2.57], [1.5, 10.2, 2.52], [5.28, 7.98, 2.59], [4.02, 10.19, 2.52], [5.31, 3.62, 2.49], [1.47, 7.31, 4.64], [2.74, 9.48, 4.63], [4.04, 2.92, 4.58], [2.77, 5.12, 4.58], [5.24, 9.5, 4.62], [4.01, 11.68, 4.59], [5.31, 5.11, 4.57], [4.01, 7.3, 4.62], [-1.06, 7.31, 4.65], [0.26, 0.74, 4.59], [6.56, 7.31, 4.6], [0.22, 9.5, 4.63], [1.52, 2.93, 4.58], [0.21, 5.13, 4.61], [2.73, 6.62, 6.65], [3.98, 8.78, 6.72], [2.73, 10.95, 6.69], [4.04, 4.43, 6.6], [6.5, 8.84, 6.63], [5.24, 10.98, 6.74], [6.56, 4.4, 6.64], [5.31, 6.62, 6.64], [0.18, 6.63, 6.72], [-1.06, 8.82, 6.75], [0.26, 2.25, 6.63], [1.45, 8.8, 6.74], [2.74, 2.24, 6.7], [1.48, 4.46, 6.59], [4.02, 5.99, 8.62], [5.3, 8.13, 8.75], [3.97, 10.22, 8.88], [2.74, 12.44, 8.65], [0.17, 3.82, 8.56], [-1.05, 5.95, 8.84], [5.21, 12.42, 8.81], [6.66, 5.88, 8.62], [1.46, 5.95, 8.75], [0.17, 8.14, 8.83], [2.73, 8.07, 8.83], [1.42, 10.32, 8.78], [2.73, 3.86, 8.61], [5.2, 5.2, 10.51], [6.66, 7.22, 10.64], [5.48, 9.62, 10.99], [3.71, 11.59, 11.0], [1.34, 2.25, 9.79], [0.43, 4.81, 10.82], [-1.07, 7.44, 10.93], [4.96, 13.71, 10.93], [2.85, 5.35, 10.78], [1.36, 7.18, 10.95], [4.21, 7.48, 10.93], [2.62, 9.38, 10.98], [1.24, 11.93, 10.7], [0.2, 9.67, 10.99]]}, "notes_on_the_results": {"doubts": ["For As in place of Cu, with one Cu vacancy, at the interface: in this narrow cell it can travel through its periodic image, by a closed row of displaced atoms or by leaving a part of itself behind, which is no lone defect's route. Such forms, and the hops whose proposed paths do so, were set aside. "]}, "run_times": ["search for forms and paths on the learned potential PET-MAD, 24 runs (107 to 138 atoms): 2 to 4,017 s each on 8 vCPUs (AMD EPYC, Intel Xeon).", "search for forms and paths on the learned potential PET-MAD, 3 runs (137 to 139 atoms): 2,718 to 4,723 s each on 16 vCPUs (AMD EPYC, Intel Xeon).", "force constants on the learned potential PET-MAD, from which DFT's optimiser starts, 18 runs (137 to 138 atoms): 38 to 603 s each on 8 vCPUs (AMD EPYC, Intel Xeon).", "r²SCAN relaxations of forms, paths and saddles in the DFT code, 24 runs (137 to 138 atoms): 10 to 382 s each on one H100.", "r²SCAN single point, with a search for lower electronic states, in the DFT code, 8 runs (137 to 138 atoms): 60 to 69 s each on one H100.", "PBEsol stresses of the perfect crystal, for its lattice, in the DFT code (1 atoms): 4 s on 16 vCPUs (AMD EPYC).", "PBEsol single point, with a search for lower electronic states, in the DFT code, 6 runs (137 to 138 atoms): 27 to 34 s each on one H100.", "RPBE stresses of the perfect crystal, for its lattice, in the DFT code (1 atoms): 5 s on 16 vCPUs (AMD EPYC).", "RPBE single point, with a search for lower electronic states, in the DFT code, 6 runs (137 to 138 atoms): 29 to 34 s each on one H100.", "r²SCAN single point, with a search for lower electronic states, in the DFT code, 5 runs (107 to 138 atoms): 34 to 64 s each on one H200.", "PBEsol single point, with a search for lower electronic states, in the DFT code (138 atoms): 25 s on one H200.", "RPBE single point, with a search for lower electronic states, in the DFT code (138 atoms): 27 s on one H200.", "r²SCAN relaxations of forms, paths and saddles in the DFT code, 4 runs (107 to 108 atoms): 166 to 436 s each on 8 vCPUs (AMD EPYC, Intel Xeon).", "PBEsol single point, with a search for lower electronic states, in the DFT code, 4 runs (107 to 108 atoms): 311 to 528 s each on 8 vCPUs (AMD EPYC).", "RPBE single point, with a search for lower electronic states, in the DFT code, 4 runs (107 to 108 atoms): 339 to 693 s each on 8 vCPUs (AMD EPYC).", "r²SCAN single point, with a search for lower electronic states, in the DFT code (108 atoms): 371 s on 16 vCPUs (AMD EPYC)."]}